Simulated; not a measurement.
{"material": "amorphous Fe₆₀Co₂₉Nb₁₁", "nominal_atomic_percent": {"Co": 29.0, "Fe": 60.0, "Nb": 11.0}, "how_its_cells_were_made": "The learned potential PET-OMat-S 1.0 cooled 4 melts of about 100 atoms (starting temperature 1800 K) at 14 to 130 K/ps, with its pressure corrected to DFT's, to 45% of their starting temperature, and then to 300 K in a few ps. VASP, in r²SCAN at one k-point, with collinear spin from a ferromagnetic start, then relaxed each glass's atoms and volume at 0 K. So fast a quench leaves more disorder than a real glass has, and the composition may really crystallise or unmix.", "cell": "Number 3 of 4. One cell's values scatter about the glass's.", "atoms_in_the_cell": {"Co": 29, "Fe": 60, "Nb": 11}, "structure": {"method": "A learned potential's quench, relaxed in r²SCAN by VASP.", "cubic_cell_side_angstrom": 10.73, "positions_angstrom": {"Co": [[8.92, 0.87, 6.4], [9.91, 1.18, 8.57], [10.22, 7.09, 3.63], [4.95, 0.79, 1.26], [7.8, 4.82, 6.49], [4.98, 3.26, 3.92], [4.16, 4.89, 7.79], [1.68, 4.76, 7.69], [4.8, 4.01, 9.82], [6.59, 10.55, 5.78], [1.89, 8.22, 9.26], [5.46, 4.2, 6.07], [8.12, 1.26, 4.09], [6.96, 2.25, 5.98], [9.3, 7.07, 5.94], [10.65, 3.42, 9.13], [5.68, 4.92, 2.57], [3.11, 8.25, 4.64], [4.15, 1.68, 9.83], [6.74, 2.78, 2.08], [2.98, 3.76, 5.54], [9.27, 3.04, 5.45], [1.85, 1.11, 8.71], [1.96, 5.4, 1.12], [7.3, 0.72, 8.12], [7.5, 9.88, 3.5], [6.57, 4.63, 8.41], [9.56, 0.16, 2.25], [4.3, 3.08, 1.4]], "Fe": [[1.68, 10.29, 4.54], [4.29, 5.52, 0.82], [1.15, 5.48, 5.25], [2.26, 7.69, 0.79], [8.87, 8.72, 1.52], [10.52, 1.1, 4.57], [8.91, 9.47, 7.58], [2.41, 9.55, 7.08], [8.48, 2.9, 7.83], [6.44, 2.09, 10.32], [2.38, 1.21, 6.01], [3.29, 2.75, 7.72], [8.55, 6.5, 0.17], [0.46, 10.01, 8.92], [6.5, 6.88, 1.5], [5.74, 2.5, 8.02], [5.5, 8.72, 4.0], [7.38, 0.67, 1.56], [3.97, 6.0, 5.0], [1.05, 0.9, 2.58], [0.65, 8.97, 2.86], [7.18, 8.43, 10.34], [10.05, 5.14, 7.2], [0.34, 5.0, 2.84], [1.94, 6.88, 3.17], [5.7, 0.87, 3.56], [1.01, 3.12, 4.23], [4.07, 10.46, 5.02], [4.8, 8.55, 6.3], [4.33, 7.1, 2.63], [9.81, 8.26, 9.82], [5.76, 6.58, 7.2], [5.75, 10.38, 10.04], [8.63, 4.76, 9.34], [3.23, 6.21, 9.56], [0.33, 10.61, 6.69], [7.28, 8.23, 5.89], [6.81, 4.5, 0.41], [6.59, 9.06, 8.05], [3.17, 10.07, 10.0], [7.97, 7.61, 3.39], [8.73, 2.56, 10.71], [3.19, 1.74, 3.47], [10.25, 4.39, 0.59], [2.6, 1.22, 0.78], [6.04, 9.31, 1.71], [0.94, 8.09, 5.33], [4.56, 8.07, 0.31], [1.55, 3.14, 1.82], [8.24, 6.96, 8.23], [5.92, 6.45, 9.71], [10.69, 6.99, 1.33], [4.39, 8.36, 8.68], [0.09, 7.89, 7.53], [2.99, 4.58, 3.22], [7.34, 3.7, 4.15], [9.38, 5.09, 4.59], [4.68, 1.91, 5.75], [0.2, 1.73, 0.2], [8.41, 5.3, 2.34]], "Nb": [[3.33, 9.75, 2.37], [8.63, 10.6, 10.22], [6.49, 6.15, 4.55], [9.49, 9.49, 4.79], [2.25, 3.56, 10.01], [0.57, 2.72, 6.85], [4.51, 0.21, 7.69], [0.47, 6.05, 9.56], [0.7, 9.81, 0.58], [9.54, 2.76, 2.58], [2.68, 6.92, 7.08]]}}, "density": {"method": "The volume that VASP's r²SCAN gave after the learned potential's quench.", "known_error": "Against 31 measured amorphous metals it was 3% high on average, and its root-mean-square error in a change was 9%.", "g_per_cm3": 8.18}}